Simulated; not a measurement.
{"formula": "Ag3MnS4", "space_group": "I-42m", "property": "electric field gradients and quadrupole couplings", "method": {"name": "r²SCAN", "program": "dft", "known_error": "In our tests on 74 crystals, none a known magnet or with a U, 83 quadrupole couplings lay typically 10% from the measured ones, but small ones can be far off, and in four salts with nearly degenerate d orbitals Fe's Mössbauer splittings were mostly 1.6 to 3 times too large."}, "notes": ["The gradients are for atoms at rest. Vzz is the tensor's principal value of largest size. A coupling is the size of eQVzz/h, for the isotope's tabulated quadrupole moment Q (Stone, IAEA, INDC(NDS)-0833, 2021). A site's number counts its element's sites in the structure's order.", "The gradients are those of the magnetic state, whose order, uneven filling of the orbitals or slight distortion can give a site a gradient or an asymmetry that the structure's symmetry forbids. Where it makes a site's atoms differ, the largest is given. An NQR line leaves out the hyperfine field of that order, which would split it.", "The remaining notes are on the crystal's structure and ground state.", "Without a U, r²SCAN can turn an insulating sulfide or selenide with moments into a metal, as r²SCAN did GaV₄S₈ in our tests, though most such metals had no gap in HSE06 either.", "r²SCAN can give a metal moments that are too large, or that the real one lacks, and can choose the wrong order."], "caution": "Some of these results are doubtful; see the notes after them.", "values": {"sites": {"Ag1": {"Vzz_1e21_V_per_m2": 7.73, "asymmetry": 0.0}, "Ag2": {"Vzz_1e21_V_per_m2": -1.34, "asymmetry": 0.0}, "Mn": {"Vzz_1e21_V_per_m2": 0.84, "asymmetry": 0.0, "Vzz_axis": "along c", "isotope": "55Mn", "quadrupole_coupling_size_MHz": 6.72, "highest_NQR_line_MHz": 2.02}, "S": {"Vzz_1e21_V_per_m2": 3.59, "asymmetry": 0.2, "isotope": "33S", "quadrupole_coupling_size_MHz": 6.03, "highest_NQR_line_MHz": 3.04}}}, "structure": {"cell": {"a": 5.679, "c": 10.736}, "sites": [["Ag", "2a", 0, 0, 0], ["Ag", "4d", 0, 0.5, 0.25], ["Mn", "2b", 0, 0, 0.5], ["S", "8i", 0.2228, 0.2228, 0.3874]], "relaxed_in": "r²SCAN", "starting_structure": "a calculated one from the Alexandria database"}, "ground_state": {"method": "r²SCAN", "program": "dft", "energy_above_hull_meV_per_atom": 103, "magnetic_order": "ferromagnetic"}, "notes_on_the_results": {"notes": ["By Löwdin's projections, Mn's d orbitals hold 5.53 electrons, and dxy + dx²−y² − (dxz + dyz)/2 − dz² is 0.00, with z along the axis of Vzz. These counts move charge from anions to cations, so they compare only between sites with like neighbours, and to about 0.03 electron. A positive imbalance makes Vzz more positive, but uneven p orbitals, which aren't counted, often outweigh it.", "At Ag1, Ag2 and S, a coarser mesh of k-points may change the gradient by up to a quarter, or by 0.04 × 10²¹ V/m² where it is small."]}, "run_times": {"this_property": ["r²SCAN single point with electric field gradients, 2 runs (8 atoms, spin-polarised): 41 s (1,024 k-points) and 65 s (2,304 k-points) on 16 vCPUs (AMD EPYC).", "r²SCAN single point (8 atoms, 576 k-points, spin-polarised): 92 s on 4 vCPUs (AMD EPYC).", "Together these used 34 vCPU-minutes."]}}